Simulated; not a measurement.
{"material": "amorphous SiO₂/largely crystalline HfO₂ with an oxide layer of P", "family": "dipole layers between amorphous silica and largely crystalline hafnia", "design": {"dopant": "P", "codopant": null, "share": 50}, "added_cations_1e14_per_cm2": {"P": 7.26}, "method": "Learned potentials made this structure. NEP89 quenched the two films, and PET-MAD relaxed them, and then, with every mass set to 25 u, melted the middle of the stack at 5000 K, held it at 3200 K for 4.5 ps, cooled it to 1400 K in 9 ps and then to 100 K, and relaxed it. r²SCAN at 500 eV (PAW, Γ point, dipole correction) then relaxed it for up to 12 steps, towards 0.12 eV/Å. Atoms tagged 0 stayed where the potentials put them, and those tagged 2 moved as one body. The undoped stacks' and crystalline oxides' values were calculated beforehand in the DFT code, with the same PAW files. A threshold shift is the vacuum step of a blank, which is the same stack with a layer of HfO₂, less this stack's. In trials with P alone, no chain of bonds joined the silica to the hafnia in 3 of 16 cells. The shift of such a cell is that of two separate faces with the oxide between them, and not of a bonded gate stack.", "check_against_measurements": "This method missed its check: for six elements, differences between mean shifts were 0.32 V off, where 0.25 was allowed and predicting no change gives 0.44. That supports a large change's direction, and not its size. The other quantities are unchecked. No measured shift was compared for P.", "limits": "There is no silicon channel, gate metal or fixed charge, and the layer was put at the interface by hand. The potentials have no explicit long-range electrostatics. PET-MAD's energies favour large dipoles more than r²SCAN's do, so it probably exaggerates differences between layers. The slab's free faces can set its gap. The melt's height is fixed by an assumed volume for each oxide, which the added thickness mostly repeats.", "note": "This is one small glass. Its step scatters from glass to glass by 0.6 to 1.2 V, depending on the layer, so only the mean of many is a prediction. A state's shares are as the DFT code divides it among the atoms, and another division would give other shares.", "zero_of_the_shifts": "The blank only adds HfO₂ to HfO₂, which should shift nothing, yet its vacuum step lies 0.26 ± 0.05 V from that of the stack with no layer, for an unknown cause. So the zero of these shifts is unsure by about that much, and those from the blank were mostly more negative than the measured ones.", "threshold_shift_of_all_cells_V": {"mean": -0.386, "standard_error": 0.126, "cells": 123, "mean_from_the_stack_with_no_layer": -0.117}, "r2SCAN": {"vacuum_step_hafnia_less_silica_eV": -0.381, "slab_gap_eV": 3.933, "highest_filled_state_shares": {"O": 0.94, "Si": 0.0, "Hf": 0.06, "P": 0.0}, "lowest_empty_state_shares": {"O": 0.61, "Si": 0.38, "Hf": 0.0, "P": 0.0}, "threshold_shift_V": -0.885, "largest_force_left_eV_per_angstrom": 0.092, "dopants": {"P": {"effective_coordination_number": 3.93, "oxygen_bond_angstrom": 1.536, "share_of_its_oxygens_on_Si": 0.3, "share_of_its_oxygens_on_Hf": 0.6}}, "Si_O_Si_bridges": 44, "oxygens_on_one_Si": 9, "O_O_bonds": 0}, "structure_from_the_learned_potentials": {"cell_angstrom": [10.5, 10.5, 30.0], "elements": "O O Si O O O O O O Si Si O Si Si Si O O O Si O O O Si O O O Si Si O O Si O O O Si O Si O O Si O O O O O Si O Si O Si Si O O Si Si Si O O O O O Si O O O O Si Si O O O O Hf O O Hf Hf O O Hf O O O Hf O O O O O O O O O Hf O O O Hf Hf O O Hf O Hf O O Hf O Hf O Hf O O O Hf O Hf Hf O O O O O Hf Hf O Hf Hf Hf Hf O O O O O O Hf O O O O Hf O O P O O O O O O O O P P O O O O O O O P P P O O P O O O P", "tags": "0111101110000010111110111110000101101110001000100110001101101110110101012112212111112221121122221122211112222121211112222211211211111122112222221111111111111111111111111111", "positions_angstrom": [[4.499, 5.243, 7.865], [1.739, 2.605, 9.804], [5.179, 3.007, 13.31], [6.923, 5.803, 12.842], [2.843, 8.286, 11.338], [5.368, 9.921, 7.695], [5.026, 4.518, 13.878], [9.032, 0.296, 9.75], [8.577, 5.831, 10.991], [0.792, 3.009, 8.516], [7.914, 2.068, 6.241], [8.447, 5.785, 8.375], [2.76, 0.124, 5.501], [0.438, 2.083, 5.731], [8.001, 6.596, 9.687], [2.792, 8.955, 5.088], [1.524, 2.634, 17.44], [8.638, 8.119, 9.667], [0.985, 6.397, 12.962], [6.366, 6.618, 9.553], [0.641, 9.112, 9.995], [0.823, 3.657, 5.346], [3.362, 6.762, 11.46], [5.885, 1.275, 9.665], [9.27, 9.384, 11.89], [7.773, 2.484, 10.805], [1.389, 1.869, 11.246], [3.788, 9.513, 7.889], [1.086, 4.467, 7.797], [6.609, 2.054, 5.236], [2.963, 7.455, 5.918], [3.969, 5.967, 10.208], [4.731, 3.863, 5.611], [5.177, 2.836, 11.704], [5.214, 5.472, 9.315], [4.02, 1.155, 5.083], [2.453, 2.506, 14.076], [0.532, 7.989, 12.901], [4.45, 6.758, 12.636], [8.201, 5.135, 6.918], [9.337, 1.757, 5.488], [6.716, 5.608, 6.349], [8.637, 7.365, 13.257], [8.079, 3.522, 6.945], [2.84, 0.066, 7.12], [6.01, 0.874, 8.111], [5.938, 4.045, 9.636], [5.057, 2.26, 5.769], [9.622, 5.495, 6.147], [9.165, 1.866, 10.253], [6.194, 2.672, 10.451], [3.342, 8.028, 7.396], [1.396, 0.926, 5.041], [5.08, 5.308, 6.336], [2.169, 9.487, 10.5], [8.551, 5.674, 12.632], [7.493, 1.018, 7.432], [2.029, 0.38, 11.316], [4.014, 2.12, 13.984], [1.676, 6.366, 5.935], [1.987, 5.962, 11.795], [5.54, 6.05, 13.578], [9.773, 2.891, 9.152], [4.261, 6.503, 5.538], [3.313, 9.719, 9.4], [10.188, 5.493, 12.943], [0.707, 5.04, 6.285], [9.54, 9.335, 10.252], [0.707, 1.94, 7.313], [1.909, 2.634, 12.569], [5.08, 1.998, 7.382], [8.624, 9.124, 17.42], [9.091, 4.664, 23.42], [0.69, 10.015, 19.224], [2.093, 2.2, 21.064], [3.84, 2.077, 24.526], [7.34, 2.078, 24.528], [5.393, 10.009, 21.325], [5.589, 6.026, 24.901], [5.498, 3.703, 19.626], [2.195, 7.432, 21.514], [7.872, 2.277, 19.807], [9.349, 7.333, 20.886], [2.076, 9.14, 18.266], [0.336, 8.8, 23.144], [9.092, 3.222, 24.95], [3.839, 8.8, 23.141], [2.608, 5.651, 16.63], [5.569, 2.108, 20.969], [3.844, 6.078, 22.942], [5.14, 7.767, 20.187], [2.172, 10.24, 21.366], [7.334, 8.799, 23.143], [9.084, 9.912, 23.427], [7.338, 6.08, 22.942], [9.085, 0.778, 24.9], [2.072, 4.856, 21.208], [0.617, 6.468, 20.871], [5.587, 9.916, 23.43], [7.344, 3.55, 23.134], [2.089, 3.219, 24.944], [9.152, 3.79, 19.476], [3.79, 2.362, 19.229], [8.65, 10.485, 15.888], [9.105, 4.826, 21.278], [0.34, 6.08, 22.941], [5.592, 4.666, 23.419], [5.588, 0.781, 24.907], [0.336, 7.323, 24.53], [9.059, 10.492, 21.255], [3.838, 7.324, 24.53], [1.9, 6.334, 14.315], [9.084, 8.468, 24.955], [5.52, 5.111, 21.259], [0.796, 6.39, 17.552], [1.914, 7.156, 19.113], [7.648, 6.302, 20.794], [0.338, 2.077, 24.524], [2.088, 6.024, 24.897], [3.842, 3.548, 23.132], [2.088, 0.777, 24.897], [0.336, 0.829, 22.941], [6.929, 9.296, 15.327], [7.247, 0.78, 20.782], [7.334, 7.324, 24.531], [6.489, 9.936, 19.284], [2.064, 3.458, 19.487], [2.088, 9.911, 23.425], [0.457, 0.713, 20.787], [3.668, 6.271, 20.83], [4.912, 8.538, 16.747], [6.16, 3.34, 17.633], [0.439, 5.002, 19.145], [7.479, 1.42, 16.74], [3.846, 0.829, 22.943], [2.088, 8.467, 24.953], [3.715, 1.075, 20.834], [0.106, 2.441, 19.76], [7.335, 0.83, 22.944], [0.34, 3.549, 23.13], [5.585, 8.471, 24.959], [2.092, 4.663, 23.419], [9.088, 6.026, 24.899], [5.59, 3.224, 24.945], [7.949, 2.879, 14.162], [3.799, 4.85, 19.334], [8.455, 3.951, 13.222], [8.742, 3.469, 17.513], [10.28, 1.799, 11.429], [7.479, 3.627, 15.487], [7.128, 7.241, 16.717], [2.331, 0.291, 17.071], [1.089, 8.196, 16.889], [1.325, 1.352, 16.644], [5.27, 9.261, 19.915], [7.316, 4.874, 19.445], [1.616, 1.574, 15.083], [9.299, 6.711, 17.726], [6.593, 2.285, 13.682], [3.949, 9.843, 19.359], [5.682, 7.077, 14.826], [9.57, 9.442, 14.35], [8.164, 7.715, 17.813], [7.444, 2.936, 16.944], [6.063, 8.161, 15.911], [7.485, 7.598, 19.147], [10.386, 0.803, 16.626], [1.826, 5.222, 15.41], [2.396, 3.986, 14.725], [8.833, 1.705, 14.449], [0.378, 5.124, 15.868], [9.593, 8.543, 13.153]]}, "structure_after_r2SCAN": {"cell_angstrom": [10.5, 10.5, 30.0], "elements": "O O Si O O O O O O Si Si O Si Si Si O O O Si O O O Si O O O Si Si O O Si O O O Si O Si O O Si O O O O O Si O Si O Si Si O O Si Si Si O O O O O Si O O O O Si Si O O O O Hf O O Hf Hf O O Hf O O O Hf O O O O O O O O O Hf O O O Hf Hf O O Hf O Hf O O Hf O Hf O Hf O O O Hf O Hf Hf O O O O O Hf Hf O Hf Hf Hf Hf O O O O O O Hf O O O O Hf O O P O O O O O O O O P P O O O O O O O P P P O O P O O O P", "tags": "0111101110000010111110111110000101101110001000100110001101101110110101012112212111112221121122221122211112222121211112222211211211111122112222221111111111111111111111111111", "positions_angstrom": [[4.499, 5.243, 7.865], [1.738, 2.591, 9.805], [5.201, 2.928, 13.356], [6.856, 5.765, 12.75], [2.839, 8.24, 11.35], [5.368, 9.921, 7.695], [5.072, 4.435, 13.939], [9.032, 0.266, 9.79], [8.564, 5.784, 10.989], [0.792, 3.009, 8.516], [7.914, 2.068, 6.241], [8.447, 5.785, 8.375], [2.76, 0.124, 5.501], [0.438, 2.083, 5.731], [7.99, 6.572, 9.7], [2.792, 8.955, 5.088], [1.605, 2.468, 17.523], [8.626, 8.093, 9.687], [0.932, 6.288, 12.968], [6.357, 6.594, 9.55], [0.628, 9.071, 10.028], [0.823, 3.657, 5.346], [3.33, 6.705, 11.5], [5.891, 1.269, 9.664], [9.244, 9.312, 11.928], [7.787, 2.476, 10.804], [1.402, 1.844, 11.255], [3.788, 9.513, 7.889], [1.086, 4.467, 7.797], [6.609, 2.054, 5.236], [2.963, 7.455, 5.918], [3.971, 5.939, 10.242], [4.731, 3.863, 5.611], [5.224, 2.792, 11.746], [5.203, 5.45, 9.332], [4.02, 1.155, 5.083], [2.464, 2.423, 14.11], [0.489, 7.882, 12.902], [4.367, 6.661, 12.722], [8.201, 5.135, 6.918], [9.337, 1.757, 5.488], [6.716, 5.608, 6.349], [8.599, 7.282, 13.297], [8.079, 3.522, 6.945], [2.84, 0.066, 7.12], [6.01, 0.874, 8.111], [5.917, 4.019, 9.648], [5.057, 2.26, 5.769], [9.622, 5.495, 6.147], [9.177, 1.846, 10.263], [6.206, 2.656, 10.47], [3.342, 8.028, 7.396], [1.396, 0.926, 5.041], [5.08, 5.308, 6.336], [2.164, 9.442, 10.514], [8.498, 5.619, 12.64], [7.493, 1.018, 7.432], [2.033, 0.349, 11.304], [4.024, 2.037, 13.997], [1.676, 6.366, 5.935], [1.945, 5.904, 11.79], [5.529, 5.976, 13.6], [9.774, 2.862, 9.144], [4.261, 6.503, 5.538], [3.298, 9.678, 9.398], [10.137, 5.386, 12.928], [0.707, 5.04, 6.285], [9.528, 9.299, 10.292], [0.707, 1.94, 7.313], [1.923, 2.574, 12.596], [5.08, 1.998, 7.382], [8.688, 8.952, 17.507], [9.218, 4.498, 23.562], [0.873, 9.954, 19.307], [2.219, 2.038, 21.223], [3.967, 1.912, 24.668], [7.467, 1.912, 24.67], [5.497, 9.839, 21.458], [5.716, 5.861, 25.043], [5.579, 3.554, 19.766], [2.297, 7.259, 21.643], [8.104, 2.05, 19.975], [9.444, 7.163, 21.003], [2.197, 9.015, 18.326], [0.463, 8.635, 23.286], [9.219, 3.056, 25.092], [3.966, 8.634, 23.283], [2.649, 5.59, 16.62], [5.717, 1.934, 21.062], [3.97, 5.912, 23.084], [5.231, 7.616, 20.32], [2.297, 10.078, 21.502], [7.461, 8.633, 23.285], [9.211, 9.747, 23.569], [7.464, 5.914, 23.084], [9.212, 0.612, 25.042], [2.185, 4.695, 21.338], [0.711, 6.294, 21.011], [5.714, 9.75, 23.572], [7.471, 3.384, 23.276], [2.216, 3.054, 25.086], [9.28, 3.617, 19.591], [3.883, 2.21, 19.376], [8.709, 10.339, 15.997], [9.238, 4.661, 21.4], [0.467, 5.915, 23.083], [5.719, 4.5, 23.561], [5.715, 0.616, 25.049], [0.463, 7.157, 24.672], [9.2, 10.298, 21.404], [3.965, 7.158, 24.672], [1.811, 6.216, 14.335], [9.211, 8.302, 25.097], [5.641, 4.956, 21.394], [0.886, 6.267, 17.667], [1.994, 7.052, 19.208], [7.753, 6.114, 20.924], [0.465, 1.911, 24.666], [2.214, 5.858, 25.039], [3.969, 3.382, 23.274], [2.215, 0.612, 25.039], [0.463, 0.664, 23.083], [6.976, 9.172, 15.429], [7.397, 0.587, 20.919], [7.461, 7.158, 24.673], [6.615, 9.746, 19.424], [2.168, 3.297, 19.646], [2.214, 9.746, 23.567], [0.586, 0.556, 20.926], [3.78, 6.123, 20.977], [4.959, 8.362, 16.82], [6.236, 3.135, 17.809], [0.553, 4.857, 19.253], [7.552, 1.251, 16.867], [3.972, 0.664, 23.085], [2.214, 8.301, 25.095], [3.833, 0.912, 20.98], [0.259, 2.301, 19.908], [7.462, 0.664, 23.086], [0.467, 3.384, 23.272], [5.712, 8.305, 25.101], [2.218, 4.498, 23.561], [9.215, 5.86, 25.041], [5.717, 3.058, 25.087], [7.932, 2.792, 14.281], [3.903, 4.714, 19.466], [8.36, 3.93, 13.374], [8.809, 3.3, 17.632], [10.294, 1.788, 11.432], [7.454, 3.47, 15.64], [7.184, 7.088, 16.779], [2.407, 0.133, 17.064], [1.134, 8.076, 16.999], [1.399, 1.214, 16.694], [5.378, 9.107, 20.047], [7.433, 4.663, 19.597], [1.654, 1.483, 15.126], [9.373, 6.537, 17.772], [6.594, 2.186, 13.762], [4.07, 9.694, 19.47], [5.759, 6.98, 14.85], [9.574, 9.338, 14.389], [8.233, 7.533, 17.885], [7.506, 2.764, 17.084], [6.123, 8.02, 15.987], [7.571, 7.37, 19.226], [10.456, 0.662, 16.672], [1.814, 5.12, 15.452], [2.415, 3.905, 14.75], [8.846, 1.632, 14.526], [0.401, 4.972, 15.969], [9.565, 8.455, 13.181]]}, "run_times": ["melt and quench of 2 cells with the learned potential PET-MAD, 64 runs (172 atoms): 2,562 to 6,478 s each on 4 vCPUs (AMD EPYC, Intel Xeon).", "r²SCAN relaxation, 127 runs (172 atoms): 106 to 929 s each on 16 vCPUs (AMD EPYC, Intel Xeon).", "HSE06 single point, 4 runs (172 atoms): 365 to 768 s each on 16 vCPUs (AMD EPYC, Intel Xeon)."]}